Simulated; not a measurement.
{"formula": "CrTe2", "space_group": "P-3m1", "property": "sound speeds, the Debye temperature, and rough estimates of the thermal conductivity", "method": {"name": "Christoffel's equation for sound, starting from the crystal as relaxed in MS2", "program": "VASP 6.6.1", "run_in": "MS2", "by_quantity": ["Debye temperature, longitudinal speed of sound, transverse speed of sound: MS2, from the elastic constants"], "in_general": "The elastic constants, from strained cells in the ground state's own method, give the speeds and the Debye temperature. Cahill's model gives the conductivity of a glass, and Slack's formula a rough one for the crystal, with no scattering calculated and the anharmonicity guessed from Poisson's ratio. In our test on 51 measured crystals, with r²SCAN's elastic constants, Slack's was typically off by a factor of 2.6, either way. The ground state's own program gives the stresses. Our own scripts fit the elastic constants to them, and apply the published formulas.", "caveats": ["MS2 has no long-range dispersion forces, so any speed that rests on contacts between neutral layers, chains or molecules is unsure.", "The ground state's runs didn't search the filling of the open d or f shell, so a state of lower energy, perhaps with a gap, may have been missed.", "In our tests on magnetic metals, MS2's runs in VASP on one structure settled in states up to 0.17 eV per atom apart."]}, "notes": ["MS2 has no long-range dispersion forces, so any speed that rests on contacts between neutral layers, chains or molecules is unsure."], "values": {"longitudinal_sound_speed_of_a_polycrystal_in_km/s": 2.91, "shear_sound_speed_of_a_polycrystal_in_km/s": 1.54, "Debye_mean_of_the_sound_speeds_in_km/s": 1.67, "highest_sound_speed_in_any_direction_in_km/s": 3.34, "lowest_sound_speed_in_any_direction_in_km/s": 1.24, "acoustic_impedance_of_a_polycrystal_in_MRayl": 19.7, "Debye_temperature_from_the_elastic_constants_in_K": 170, "least_lattice_thermal_conductivity_at_300_K_by_Cahill's_model_in_W/(m_K)": 0.38, "lattice_thermal_conductivity_at_300_K_by_Slack's_formula_in_W/(m_K)": null}, "structure": {"cell": {"a": 3.795, "c": 6.042}, "sites": [["Cr", "1a", 0, 0, 0], ["Te", "2d", "1/3", "2/3", 0.2556]], "relaxed_in": "MS2", "starting_structure": "a calculated one from the Materials Project"}, "notes_on_the_results": {"notes": ["Sound, from the elastic constants by VASP's MS2: in a polycrystal 2.91 km/s lengthwise and 1.54 in shear, from a bulk modulus of 36.0 GPa, a shear modulus of 16.0 GPa and a density of 6.77 g/cm³. Its acoustic impedance is 19.7 MRayl.", "The three waves' speeds in km/s are 3.26, 2.00 and 1.24 along a; 2.47, 1.43 and 1.43 along c. Over all directions they range from 1.24 to 3.34.", "Debye temperature: 170 K, from a mean speed of 1.67 km/s, which is over the single crystal's directions and weights the slowest waves most.", "Cahill's model gives 0.38 W/(m K) at 300 K for the conductivity that its lattice would have as a glass, which is roughly the least that it could have.", "In MS2 it is a metal, whose electrons carry and scatter heat, so Slack's estimate is left out."]}, "run_times": {"this_calculation": ["The learned potential PET-OMat, finite-difference Hessian to precondition DFT's relaxation, 5 runs (3 atoms): 9 to 11 s each on 4 vCPUs (AMD EPYC), summing to 51 s.", "VASP, MS2 relaxation in a fixed cell for the elastic constants, 4 runs (3 atoms, 4,332 k-points, spin-polarised): from 24 min (3 steps) to 28 min (4 steps) on 32 vCPUs, summing to 1.8 h.", "VASP, MS2 relaxation in a fixed cell for the elastic constants (3 atoms, 4,332 k-points, spin-polarised, 3 steps): 16 min on 16 vCPUs (AMD EPYC).", "Together these used 61 vCPU-hours."]}}